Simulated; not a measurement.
{"formula": "Sc2AsP", "space_group": "P6_3/mmc", "property": "orbital make-up of the electronic states", "method": {"name": "r²SCAN, with Löwdin's projections of the states", "program": "our DFT code", "known_error": "In our tests on 61 crystals, our DFT code and VASP agreed within 0.05 eV on a centre and 1 point on a share nine times in ten, but another choice of orbitals often changes a share by 10 to 60% of itself, and typically moves a centre by 0.1 eV, or by 0.3 for an early metal's d and 0.7 for a metal's p."}, "notes": ["Our DFT code projects the states on free atoms' orbitals, made orthogonal by Löwdin's method, and our own script averages over energy, so counts and shares are approximate.", "A shell's centre is the mean energy of the middle 80% of its filled states, over all its element's atoms, and its marks are the means around their 10% and 90% points. Its count includes its share of the bonds, so a formally empty shell has one too.", "Energies are from the Fermi level, and states are counted down to −17 eV. A shell may have gaps between its marks, so its centre is a mean and needn't be a level. Weight in a distant band can pull a mark far out, and the centre too.", "Densities of states are of both spins, and are converged to about 5%, except beside narrow peaks and in dips. Those at the Fermi level are averaged over about 0.1 eV, so beside a steep edge they take in its tail.", "The rest of the states lies in shells that aren't named, such as most elements' outer s, or in no orbital, as between the atoms. Most metals' empty p shells aren't projected on, so their neighbours' counts and shares take in part of that weight.", "The d shell of Sc is wide enough to take in part of the neighbours' states, so its weight in the filled states and at the Fermi level can be too high."], "caution": "The crystal's structure or ground state is in some doubt; see the notes after the results.", "structure": {"cell": {"a": 3.804, "c": 12.723}, "sites": [["Sc", "4f", "1/3", "2/3", 0.6184], ["As", "2c", "1/3", "2/3", 0.25], ["P", "2a", 0, 0, 0]], "relaxed_in": "r²SCAN", "starting_structure": "a calculated one from the Alexandria database"}, "values": {"filled_shells": {"Sc 3d": {"electrons_per_atom": 1.7, "centre_eV": null, "lower_mark_eV": null, "upper_mark_eV": -1.1}, "As 4s": {"electrons_per_atom": 1.6, "centre_eV": -10.45, "lower_mark_eV": -11.2, "upper_mark_eV": -9.4}, "As 4p": {"electrons_per_atom": 4.0, "centre_eV": -2.36, "lower_mark_eV": -4.0, "upper_mark_eV": -1.1}, "P 3p": {"electrons_per_atom": 4.1, "centre_eV": -2.84, "lower_mark_eV": -4.3, "upper_mark_eV": -1.7}}, "states_at_the_fermi_level_per_eV_per_atom": 0.12, "mean_states_per_eV_per_atom_in_ranges_from_the_fermi_level": {"−1.5 to 0 eV": 0.3, "−0.3 to 0 eV": 0.1, "0 to 0.3 eV": 0.15, "0 to 1.5 eV": 0.35}, "shares_at_the_fermi_level_percent": {"Sc 3d": 67, "As 4p": 18, "P 3p": 10, "the rest": 5}, "states_at_the_fermi_level_per_eV_per_atom_of_its_element": {"Sc 3d": 0.17, "As 4s": 0.0, "As 4p": 0.089, "P 3p": 0.05}}, "ground_state": {"method": "r²SCAN", "program": "our DFT code", "energy_above_hull_meV_per_atom": 37, "magnetic_order": "none"}, "notes_on_the_results": {"notes": ["Part of Sc 3d lies far down, among the s bands, which pull its lower mark down to −7.6 eV, and can pull its centre too, which comes out at −2.56 eV, so neither is given as a value.", "Within 1.5 eV of the Fermi level the density of states, per eV and atom and averaged over about 0.1 eV, is highest (0.59) at the lower end of that range. Within 1.5 eV of the Fermi level it is lowest (0.097) at −0.25 eV.", "The remaining notes are on the crystal's structure and ground state.", "Another structure of this formula, one from Alexandria in space group R-3m, lies 34 meV per atom below the crystal."]}, "run_times": {"this_property": ["Our DFT code, r²SCAN single point with density of states (8 atoms, 363 k-points, 2,400-point k-mesh for the density of states): 45 s on 4 vCPUs (Intel Xeon)."]}}